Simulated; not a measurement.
{"formula": "AgMg2AlTe4", "space_group": "I-42m", "property": "point defect", "of": {"defect": "N on Te's site"}, "method": {"name": "r²SCAN+rVV10 supercell at one k-point, searched from several starting structures in PBEsol, corrected for its size, and set against HSE06's band edges", "program": "VASP 6.6.1, with our DFT code for the band edges and the permittivity, and pydefect 0.10.1 for the correction", "known_error": "Twenty-four acceptors' levels were 0.26 eV from measured ones on average, and mostly too deep; formation energies were 0.5 eV off for Schottky and Frenkel pairs, nearly all in halides, and a like calculation of neutral oxygen vacancies was 0.8 eV off."}, "notes": ["Charges from +1 to −1 were calculated, in a supercell of 48 atoms whose images lie 11.9 Å apart. There, at one mean-value k-point, away from Γ, VASP relaxed ten defect structures with PBEsol, and then, with r²SCAN+rVV10, the best at each charge that the defect held. A relaxation stops, often at its first step in the second functional, once it is predicted to gain under 4 meV more in the first or 8 meV in the second, and that gain is counted. One that runs out of steps may have up to 50 meV left. The size correction (after Kumagai and Oba) uses a static permittivity of 8.0 to 8.1 by axis.", "N₂ is taken as no richer than at 1000 K and 1 bar, and all else is at 0 K.", "The remaining notes are on the crystal's structure and ground state.", "r²SCAN+rVV10 puts Cu's and Ag's filled d levels too high, so such a compound's gap is typically 0.6 to 1.1 eV too narrow, and can close.", "With spin–orbit coupling a gap in r²SCAN+rVV10 is usually too narrow, so it needn't be nearer the real one than the gap without."], "caution": "Some of these results are doubtful; see the notes after them.", "values": {"host_band_gap_eV": 2.68, "stable_charges": [0, -1], "transition_levels": [{"charges": "0/-1", "above_valence_band_eV": 0.16, "below_conduction_band_eV": 2.51, "kind": "probably a shallow acceptor"}], "formation_energy_with_fermi_level_at_valence_band_top_eV": {"0": 4.07, "-1": 4.23}, "formation_energy_with_fermi_level_in_mid_gap_eV": 2.9, "growth_for_these_energies": {"favours_the_defect": "most", "chemical_potentials_from_elements_at_0_K_eV": {"N": -2.02, "Te": -0.09}, "in_equilibrium_with": ["the phases into which the crystal would decompose, in its place", "solid MgTe from the Materials Project", "solid AgAlTe₂ from the Materials Project", "solid Ag₂Te from the Materials Project", "solid AlN from the Materials Project", "solid MgTe₂ from the Materials Project"]}, "unpaired_electrons": {"0": 1, "-1": 0}}, "structure": {"cell": {"a": 6.402, "c": 12.414}, "sites": [["Ag", "2a", 0, 0, 0], ["Mg", "4d", 0, 0.5, 0.25], ["Al", "2b", 0, 0, 0.5], ["Te", "8i", 0.2378, 0.2378, 0.3794]], "relaxed_in": "r²SCAN+rVV10", "starting_structure": "a calculated one from the Alexandria database"}, "ground_state": {"method": "r²SCAN+rVV10", "program": "our DFT code", "energy_above_hull_meV_per_atom": 6, "magnetic_order": "none"}, "notes_on_the_results": {"notes": ["Aligned by the mean electrostatic potential, HSE06's valence-band top lies 0.31 eV below r²SCAN+rVV10's, and its conduction-band bottom 0.07 eV above r²SCAN+rVV10's, whose gap is 2.30 eV with the supercell's settings. These values leave out spin–orbit coupling, which narrows the ground state's gap by 0.19 eV. Unless it is said below, a deep level stays put while those edges move, so its depth changes by that edge's shift.", "At a charge of 0 the hole has a wide orbital made of the band's own states, so that hole's energy is counted from the valence-band top, and moves with it from r²SCAN to HSE06.", "At a charge of −1, it has 1 Al at 1.82 Å, 2 Mg at 2.04 Å and 1 Ag at 2.31 Å, where Te had 1 Al at 2.62 Å, 2 Mg at 2.78 Å and 1 Ag at 2.81 Å, and lies 0.3 Å off the site, and one Ag atom has moved 0.8 Å towards the defect's site. At a charge of 0, with one unpaired electron and 57% of the atoms' spin on three Te and two Ag, it has 1 Al at 1.81 Å, 2 Mg at 2.04 Å and 1 Ag at 2.29 Å, where Te had 1 Al at 2.62 Å, 2 Mg at 2.78 Å and 1 Ag at 2.81 Å, and lies 0.3 Å off the site, and one Ag atom has moved 0.8 Å towards the defect's site.", "These energies put the crystal 6 meV per atom above its competing phases of other formulas, which is within the functional's error, so it is taken as level with them, which narrows the chemical potentials' range or fixes them.", "The following capture's numbers are only for information, and aren't settled, since a carrier has a wide orbital, which so small a cell confines. At a charge of 0 the defect can capture an electron from the conduction-band bottom, which frees 2.51 eV. The atoms then move, by 1.8 amu^½ Å in mass-weighted distance, and give 0.11 eV to phonons, so the emission peaks at 2.41 eV. Of that relaxation, 0.05 eV is the correction for the cell's size, mostly for the ions' polarisation beyond it. The motion and its forces are only those within the cell. They relax too little within the cell for the phonons' energy to be told from noise, but by a classical estimate the band is 0.18 eV wide at half its height at 300 K. As it came, that energy is 24 meV, for a Huang–Rhys factor of 4.5, which is only for information. The two states' parabolas cross 13.5 eV up, which is the classical barrier to capture without light. Any error in HSE06's gap passes into these energies.", "These further numbers aren't settled. At a charge of 0 the search for a trapped hole found one that is bound by 0.49 eV, but only 22% of it lies on its leading atom. The distortion that traps the hole costs 0.17 eV, so that its light would peak at 2.02 eV.", "With the Fermi level at the valence-band top, the formation energy is 5.01 eV at a charge of +1. By these runs that charge is never stable, and in a larger cell the defect may not keep it.", "The level (0/−1) is probably shallow, since nearly all of its depth is the correction for the cell's size. Only the nearest neighbours are listed, so longer bonds may be left out. HSE06 often makes so wide a gap too narrow, by a few tenths of an eV or, in the widest, by over 2 eV, so levels may lie further from one edge or both than is given, and one just inside the true gap may be missed. The edges' error also passes into the formation energies of charged states, and of those with a shallow or localised carrier."]}, "run_times": {"this_property": ["Our DFT code, r²SCAN single point, 2 runs (8 atoms): 10 s (36 k-points) and 26 s (147 k-points) on 4 vCPUs.", "Our DFT code, r²SCAN single point with band energies, 3 runs (8 atoms): from 5 s (75 k-points, bands at 4 k-points) to 17 s (36 k-points, bands at 39 k-points) on 4 vCPUs (Intel Xeon 6975P-C), summing to 30 s.", "Our DFT code, HSE06 single point with band energies (8 atoms, 75 k-points, bands at 3 k-points): 78 s on 16 vCPUs (AMD EPYC).", "Our DFT code, r²SCAN DFPT Γ-point phonons, permittivity and Born charges with their ground state (8 atoms, 75 k-points, 7×7×7 k-mesh for the density and further k-points of its own for the field's response): 43 s on 16 vCPUs (AMD EPYC).", "pydefect, finite-size charge corrections, 15 runs: 2 to 3 s each on 4 vCPUs (AMD EPYC), summing to 34 s.", "Its runs, timed or not, include those on the perfect crystal, and any on an element, but not those behind its hull of competing phases."]}}